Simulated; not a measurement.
{"material": "amorphous Al₀.₈La₀.₂O₁.₅ on Ge", "family": "amorphous insulators on silicon, germanium and other cubic channels", "design": {"channel": "Ge", "host": "Al", "guest": "La", "share": 0.2, "nitrogen": 0}, "what": "one cell of amorphous Al₀.₈La₀.₂O₁.₅", "formula": "Al37La9O69", "method": "Quenched from the melt with the learned potential PET-MAD, which also gave the vibrations, and relaxed with its cell in r²SCAN (our DFT code). The gap with vibrations is from one snapshot, so its difference from the gap at rest is noisy. A gap is at Γ. It passes over one filled level for every 20 anions, and up to as many empty ones that are spread over fewer than ten atoms. Our DFT code is version 0.2.0, and VASP is version 6.6.1, in our patched build r10. PET-MAD gives forces in two ways, as the gradient of its energy and by a quicker direct prediction, which needn't agree with it. This cell was quenched with the gradient, and the glasses in the method's own check against measurements with the direct forces. The optical permittivity is from r²SCAN in VASP.", "check_against_measurements": {"summary": "This method failed its check, against internal photoemission from one group on 12 channels and photoemission from seven groups on silicon. Between channels, a change in the insulator's conduction edge over the channel's valence edge was 0.68 eV off (root mean square), where 0.5 was allowed and predicting no change gives 0.70. A change of insulator was 0.69 eV off for electrons, against 0.64, and 0.87 for holes, against 0.92. Without silica, both were about twice as far off as predicting no change. Against internal photoemission, the conduction edges of insulators other than silica lay 0.5 eV too low on silicon, on average, and 0.5 eV too high on germanium. Barriers for holes were 0.7 eV too high on average, and Al₂O₃'s and HfO₂'s on silicon 0.9 to 2.3 eV too high. Nine of the alloy channels weren't compared, SiGe among them. The channel's gap, which the barrier for electrons subtracts, is unchecked, as are the density, the permittivity and the bonds.", "properties": {}}, "caveats": ["By our own rule, a cell is partly crystallised if its cations' strongest Bragg peak is over half a perfect crystal's. Glassy ones have 0.15 to 0.4 of it, and some lie between.", "The hybrid's gaps of these glasses can miss those of real films by about 2 eV either way. Silica's is 9.9 eV against a measured 8.9 (Afanas'ev and Stesmans, 2000)."], "quench_ps": 13.8, "partly_crystallised": false, "density_g_cm3": 3.673, "optical_permittivity_zz": 2.879, "gap_ev": {"r2scan": 4.295, "hse06": 5.345, "dielectric_dependent_pbe0": 7.014, "dielectric_dependent_pbe0_with_vibrations": 6.708}, "cations": {"Al": {"anions_around": 4.243, "median_bond_angstrom": 1.774}, "La": {"anions_around": 6.556, "median_bond_angstrom": 2.484}}, "largest_force_left_ev_angstrom": 0.06, "structure_from_learned_potential": {"lattice_angstrom": [[11.478, 0.0, 0.0], [0.0, 11.478, 0.0], [0.0, 0.0, 11.478]], "sites_fractional": [["Al", 0.98, 0.4794, 0.5604], ["O", 0.1216, 0.9374, 0.9445], ["O", 0.6723, 0.6776, 0.6481], ["O", 0.4476, 0.1986, 0.9738], ["O", 0.2922, 0.5586, 0.7392], ["O", 0.5259, 0.9351, 0.0738], ["Al", 0.6184, 0.7018, 0.3157], ["Al", 0.038, 0.752, 0.5819], ["O", 0.3611, 0.8155, 0.7383], ["Al", 0.5054, 0.534, 0.4475], ["O", 0.3757, 0.3536, 0.7902], ["O", 0.0523, 0.73, 0.4266], ["Al", 0.9928, 0.2828, 0.777], ["La", 0.3928, 0.5261, 0.9413], ["La", 0.3028, 0.7916, 0.4143], ["O", 0.7089, 0.4366, 0.7302], ["O", 0.2571, 0.3511, 0.0032], ["La", 0.4833, 0.2562, 0.4493], ["O", 0.6997, 0.1548, 0.736], ["O", 0.6527, 0.9664, 0.5623], ["Al", 0.7155, 0.2972, 0.7886], ["Al", 0.7803, 0.0681, 0.06], ["O", 0.6435, 0.1146, 0.0061], ["O", 0.0712, 0.8541, 0.1721], ["Al", 0.749, 0.436, 0.4052], ["Al", 0.3259, 0.261, 0.8973], ["O", 0.1992, 0.7468, 0.5899], ["O", 0.9764, 0.3628, 0.6519], ["O", 0.15, 0.711, 0.8483], ["O", 0.0822, 0.4577, 0.446], ["O", 0.5505, 0.5679, 0.8099], ["O", 0.2401, 0.1444, 0.8548], ["O", 0.3017, 0.8553, 0.1729], ["O", 0.0552, 0.8811, 0.698], ["Al", 0.6667, 0.4982, 0.8869], ["Al", 0.7152, 0.6749, 0.043], ["O", 0.2778, 0.3453, 0.5454], ["O", 0.8547, 0.3361, 0.3235], ["O", 0.5204, 0.0016, 0.807], ["Al", 0.2157, 0.0493, 0.9704], ["Al", 0.1109, 0.3919, 0.0112], ["O", 0.8564, 0.5275, 0.4861], ["Al", 0.5835, 0.2538, 0.0245], ["O", 0.4761, 0.1343, 0.6171], ["O", 0.8726, 0.0292, 0.6442], ["O", 0.8381, 0.0153, 0.9234], ["Al", 0.3207, 0.4875, 0.265], ["Al", 0.8052, 0.865, 0.888], ["O", 0.06, 0.3757, 0.8716], ["O", 0.9307, 0.7825, 0.8806], ["Al", 0.5928, 0.0619, 0.6827], ["Al", 0.1831, 0.9528, 0.2011], ["Al", 0.1795, 0.3383, 0.4292], ["Al", 0.5014, 0.0464, 0.9584], ["O", 0.1915, 0.9727, 0.3497], ["Al", 0.395, 0.859, 0.0518], ["O", 0.843, 0.1782, 0.1438], ["O", 0.7333, 0.8901, 0.757], ["Al", 0.3381, 0.4316, 0.6642], ["Al", 0.8979, 0.314, 0.1787], ["Al", 0.7878, 0.9028, 0.6176], ["O", 0.8734, 0.7842, 0.5693], ["Al", 0.0661, 0.8403, 0.8473], ["O", 0.2446, 0.3492, 0.2813], ["O", 0.0481, 0.5354, 0.0275], ["O", 0.8527, 0.2574, 0.8393], ["O", 0.5784, 0.8696, 0.3228], ["O", 0.3097, 0.5481, 0.1267], ["O", 0.6302, 0.7334, 0.1655], ["O", 0.6185, 0.541, 0.0383], ["O", 0.4143, 0.9297, 0.5051], ["O", 0.6775, 0.5253, 0.2888], ["O", 0.1147, 0.2058, 0.3626], ["O", 0.8493, 0.688, 0.1184], ["O", 0.7595, 0.962, 0.1709], ["O", 0.7876, 0.5855, 0.9142], ["Al", 0.6741, 0.454, 0.1556], ["O", 0.0089, 0.1296, 0.7729], ["La", 0.3244, 0.0068, 0.6787], ["Al", 0.6087, 0.533, 0.6588], ["La", 0.9111, 0.8168, 0.2893], ["O", 0.605, 0.3204, 0.1556], ["O", 0.8334, 0.4398, 0.1174], ["La", 0.174, 0.701, 0.0836], ["La", 0.967, 0.5718, 0.8316], ["O", 0.0504, 0.3125, 0.1343], ["O", 0.4678, 0.4835, 0.5927], ["O", 0.6734, 0.3037, 0.4485], ["O", 0.6505, 0.5277, 0.5016], ["O", 0.4864, 0.6724, 0.3924], ["O", 0.2451, 0.5977, 0.3442], ["O", 0.0214, 0.5999, 0.2403], ["O", 0.7477, 0.7283, 0.3914], ["Al", 0.9291, 0.562, 0.1281], ["Al", 0.0249, 0.0274, 0.6613], ["O", 0.3871, 0.728, 0.9774], ["O", 0.9438, 0.0175, 0.3842], ["La", 0.7729, 0.1448, 0.353], ["O", 0.6356, 0.3448, 0.9124], ["Al", 0.8459, 0.1036, 0.7904], ["O", 0.6883, 0.7987, 0.9571], ["Al", 0.087, 0.061, 0.4171], ["Al", 0.6259, 0.8873, 0.1769], ["Al", 0.1608, 0.2338, 0.2124], ["Al", 0.7701, 0.6582, 0.5254], ["O", 0.1318, 0.0637, 0.5634], ["O", 0.0134, 0.608, 0.6396], ["O", 0.1897, 0.0979, 0.1293], ["O", 0.3528, 0.9819, 0.9687], ["Al", 0.0952, 0.5935, 0.3697], ["La", 0.5543, 0.7816, 0.7923], ["O", 0.5732, 0.0974, 0.3714], ["Al", 0.5487, 0.963, 0.4401], ["Al", 0.2538, 0.7053, 0.7278], ["O", 0.4413, 0.441, 0.3479]]}, "structure_after_r2scan": {"lattice_angstrom": [[11.625, 0.167, 0.019], [0.167, 11.443, -0.135], [0.019, -0.135, 11.397]], "sites_fractional": [["Al", 0.9789, 0.477, 0.5595], ["O", 0.1229, 0.9421, 0.9434], ["O", 0.6715, 0.6787, 0.6497], ["O", 0.4474, 0.2022, 0.9738], ["O", 0.2996, 0.5616, 0.7416], ["O", 0.5228, 0.9356, 0.076], ["Al", 0.6185, 0.7038, 0.3163], ["Al", 0.0376, 0.7491, 0.5856], ["O", 0.3609, 0.8182, 0.7345], ["Al", 0.5079, 0.5337, 0.4432], ["O", 0.3765, 0.3518, 0.7883], ["O", 0.0512, 0.7336, 0.429], ["Al", 0.9885, 0.2796, 0.774], ["La", 0.3993, 0.5257, 0.9393], ["La", 0.3013, 0.7923, 0.4169], ["O", 0.7077, 0.4344, 0.7256], ["O", 0.2535, 0.3519, 0.0012], ["La", 0.4879, 0.2583, 0.4563], ["O", 0.6969, 0.151, 0.7368], ["O", 0.6486, 0.9621, 0.5649], ["Al", 0.712, 0.2958, 0.7829], ["Al", 0.7768, 0.0674, 0.0613], ["O", 0.6403, 0.1126, 0.0072], ["O", 0.072, 0.8508, 0.1734], ["Al", 0.7494, 0.4361, 0.4052], ["Al", 0.3257, 0.2618, 0.8954], ["O", 0.1981, 0.7402, 0.5907], ["O", 0.9791, 0.3586, 0.6476], ["O", 0.152, 0.7128, 0.8503], ["O", 0.084, 0.4602, 0.4464], ["O", 0.5526, 0.5699, 0.8083], ["O", 0.2415, 0.1455, 0.8537], ["O", 0.2989, 0.8534, 0.1691], ["O", 0.0511, 0.8765, 0.6988], ["Al", 0.6691, 0.4985, 0.8837], ["Al", 0.7197, 0.6752, 0.041], ["O", 0.2812, 0.3476, 0.5447], ["O", 0.8538, 0.3354, 0.3231], ["O", 0.5177, 0.0019, 0.8093], ["Al", 0.2153, 0.0521, 0.9695], ["Al", 0.1081, 0.3878, 0.0107], ["O", 0.8549, 0.5259, 0.4878], ["Al", 0.5831, 0.2555, 0.0203], ["O", 0.4758, 0.1343, 0.6208], ["O", 0.8698, 0.0248, 0.6446], ["O", 0.8378, 0.0156, 0.9241], ["Al", 0.3218, 0.4852, 0.2631], ["Al", 0.8043, 0.8652, 0.8886], ["O", 0.0518, 0.371, 0.8731], ["O", 0.9322, 0.7842, 0.8834], ["Al", 0.5908, 0.0593, 0.6868], ["Al", 0.1799, 0.9516, 0.199], ["Al", 0.1824, 0.3401, 0.4297], ["Al", 0.4989, 0.0477, 0.9624], ["O", 0.1906, 0.9721, 0.3485], ["Al", 0.3945, 0.8604, 0.051], ["O", 0.8431, 0.1768, 0.142], ["O", 0.7308, 0.8916, 0.7593], ["Al", 0.3429, 0.4331, 0.6634], ["Al", 0.8983, 0.3115, 0.1776], ["Al", 0.7844, 0.9006, 0.6191], ["O", 0.8719, 0.7805, 0.5719], ["Al", 0.0645, 0.8421, 0.8502], ["O", 0.2435, 0.3503, 0.2799], ["O", 0.0503, 0.5342, 0.0306], ["O", 0.8486, 0.2584, 0.8333], ["O", 0.5753, 0.8699, 0.3218], ["O", 0.3167, 0.5476, 0.1255], ["O", 0.6344, 0.733, 0.1653], ["O", 0.6246, 0.5431, 0.0362], ["O", 0.4123, 0.9331, 0.5025], ["O", 0.6779, 0.5263, 0.2889], ["O", 0.1191, 0.2073, 0.3654], ["O", 0.8518, 0.6874, 0.117], ["O", 0.7551, 0.9639, 0.1731], ["O", 0.788, 0.5851, 0.9089], ["Al", 0.678, 0.4555, 0.153], ["O", 0.0058, 0.1254, 0.7736], ["La", 0.3244, 0.0124, 0.6805], ["Al", 0.6096, 0.5342, 0.6562], ["La", 0.9112, 0.8143, 0.2905], ["O", 0.6102, 0.324, 0.1509], ["O", 0.8365, 0.4396, 0.1168], ["La", 0.1774, 0.6977, 0.0843], ["La", 0.9695, 0.5732, 0.834], ["O", 0.0493, 0.3106, 0.1348], ["O", 0.4711, 0.4813, 0.59], ["O", 0.6756, 0.3062, 0.4505], ["O", 0.65, 0.5301, 0.5], ["O", 0.4868, 0.6736, 0.3918], ["O", 0.2429, 0.5991, 0.3402], ["O", 0.0163, 0.5996, 0.2463], ["O", 0.7457, 0.7309, 0.3933], ["Al", 0.9309, 0.5599, 0.1308], ["Al", 0.021, 0.0222, 0.6595], ["O", 0.3933, 0.729, 0.9721], ["O", 0.9457, 0.0225, 0.3844], ["La", 0.7742, 0.1454, 0.3523], ["O", 0.6316, 0.346, 0.9077], ["Al", 0.8445, 0.1025, 0.7912], ["O", 0.6912, 0.8016, 0.96], ["Al", 0.0872, 0.0633, 0.4179], ["Al", 0.6254, 0.8874, 0.1763], ["Al", 0.1604, 0.2344, 0.2138], ["Al", 0.7696, 0.6594, 0.5261], ["O", 0.1291, 0.059, 0.5655], ["O", 0.013, 0.6056, 0.6407], ["O", 0.188, 0.0973, 0.13], ["O", 0.3526, 0.9851, 0.9706], ["Al", 0.0963, 0.5952, 0.3716], ["La", 0.5538, 0.7834, 0.7953], ["O", 0.5763, 0.0973, 0.3762], ["Al", 0.5471, 0.9639, 0.442], ["Al", 0.2567, 0.7081, 0.7293], ["O", 0.4412, 0.4394, 0.346]]}, "run_times": ["r²SCAN and HSE06 on the channel's crystal in our DFT code (8 atoms): 44 s on 16 vCPUs (Intel Xeon).", "melt and quench of the insulator on the channel with PET-MAD, 10 runs (244 atoms): 980 to 1,365 s each on 16 vCPUs (AMD EPYC).", "r²SCAN relaxation of the stack in our DFT code, 10 runs (244 atoms): 279 to 849 s each on 16 vCPUs (AMD EPYC, Intel Xeon).", "melt, quench and vibrations of the glass with PET-MAD, on its energy's gradient, 6 runs (115 atoms): 4,424 to 4,764 s each on 4 vCPUs (AMD EPYC).", "r²SCAN relaxation of the glass in our DFT code, 6 runs (115 atoms): 152 to 346 s each on 16 vCPUs (Intel Xeon).", "levels of the glass in our DFT code, once with HSE06 and twice with dielectric-dependent PBE0, 6 runs (115 atoms): 181 to 581 s each on 16 vCPUs (AMD EPYC, Intel Xeon)."]}